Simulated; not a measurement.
{"formula": "BaRh4B", "space_group": "P6/mmm", "property": "magnetic ground state among collinear orders", "method": {"name": "r²SCAN", "program": "dft", "known_error": "On metals with no moment on V to Ni or in an f shell in our tests, it told rightly whether a magnet has a net moment or is an antiferromagnet in 4 of 7, gave moments to 7 of 18 that have no magnetic order, and made weak magnets' moments several times too large. Its competing phases and elements may have used any of our builds. Put on one zero, their energies agreed within 0.13 meV per atom in nine of ten, but about one magnetic run in fifty ended in another state."}, "notes": ["The moments are spins alone, and a site's is that within a sphere whose radius is about 0.4 of its atom's shortest bond.", "A label such as Rh1 counts that element's sites, in the structure's order."], "caution": "Some of these results are doubtful; see the notes after them.", "values": {"magnetic_order": "ferromagnetic", "kind_of_order_is_decided_in_this_method": true, "net_moment_μB_per_formula_unit": 0.91, "magnetisation_T": 0.11, "site_moments_μB": {"Rh1": 0.45, "Rh2": 0.14}, "spin_polarisation_at_fermi_level_percent": -1, "list_of_orders": [{"order": "parallel spins", "energy_meV_per_magnetic_atom": 0}, {"order": "no moments", "energy_meV_per_magnetic_atom": 3.7}, {"order": "spins opposed in 1/3 of the Rh1–Rh1 pairs at 3.25 Å (0.2 μB on Rh)", "energy_meV_per_magnetic_atom": 5.1}]}, "structure": {"cell": {"a": 5.63, "c": 7.128}, "sites": [["Ba", "1a", 0, 0, 0], ["Ba", "1b", 0, 0, 0.5], ["Rh", "2c", "1/3", "2/3", 0], ["Rh", "6i", 0.5, 0, 0.3006], ["B", "2d", "1/3", "2/3", 0.5]], "relaxed_in": "r²SCAN", "starting_structure": "a calculated one from the Alexandria database"}, "ground_state": {"method": "r²SCAN", "program": "dft", "energy_above_hull_meV_per_atom": 53}, "notes_on_the_results": {"notes": ["By their coarse meshes of k-points, the list's energies can be several meV off.", "The polarisation is averaged over about 0.1 eV, and is negative since it favours the minority spin.", "DFT often gives a metal weak moments that the real one lacks, so this one's may not be real.", "This is the lowest state found from ten collinear starts. The list's distances and energies, per magnetic atom, are from rougher runs with fewer k-points, on the structure relaxed from parallel spins. With the full k-points, and relaxed only where that promised a gain, the best other state lies 6.9 meV per magnetic atom higher. The atoms that count as magnetic here are 1/4 of the Rh.", "The ground state leaves out spin–orbit coupling, which is strong on Rh, and can change or remove the moments, and with them the order and any gap."]}}